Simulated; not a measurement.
{"formula": "Nd3S2Br5", "space_group": "Pnma", "property": "orbital make-up of the electronic states", "method": {"name": "r²SCAN+rVV10, with Löwdin's projections of the states", "program": "our DFT code", "known_error": "In our tests on 61 crystals, our DFT code and VASP agreed within 0.05 eV on a centre and 1 point on a share nine times in ten, but another choice of orbitals often changes a share by 10 to 60% of itself, and typically moves a centre by 0.1 eV, or by 0.3 for an early metal's d and 0.7 for a metal's p."}, "notes": ["Our DFT code projects the states on free atoms' orbitals, made orthogonal by Löwdin's method, and our own script averages over energy, so counts and shares are approximate.", "A shell's centre is the mean energy of the middle 80% of its filled states, over all its element's atoms, and its marks are the means around their 10% and 90% points. Its count includes its share of the bonds, so a formally empty shell has one too.", "Energies are from the valence-band top, and states are counted down to −17 eV. A shell may have gaps between its marks, so its centre is a mean and needn't be a level. Weight in a distant band can pull a mark far out, and the centre too.", "The shares of the highest filled and the lowest empty state are means over any states that are degenerate with them. Those within 0.3 eV can differ, since a flatter band nearby can outweigh that state.", "The rest of the states lies in shells that aren't named, such as most elements' outer s, or in no orbital, as between the atoms. Most metals' empty p shells aren't projected on, so their neighbours' counts and shares take in part of that weight.", "The d shell of Nd is wide enough to take in part of the neighbours' states, so its weight in the filled states can be too high.", "These states are calculated without spin–orbit coupling, which would split Br 4p.", "The remaining notes are on the crystal's structure and ground state.", "Nd is calculated as trivalent, with its 4f electrons held in the core, so their moment and levels are left out. Its PAW file is pslibrary's, regenerated with an added f projector that was set by agreement with VASP.", "The gap in r²SCAN+rVV10 is usually too narrow, but the 4f levels that are left out, above all Pr's and Tb's, can really lie inside a wide gap, and make the real one narrower still."], "structure": {"cell": {"a": 7.217, "b": 22.469, "c": 6.832}, "sites": [["Nd", "4c", 0.046, 0.25, 0.0556], ["Nd", "8d", 0.1202, 0.1028, 0.4457], ["S", "8d", 0.1667, 0.6741, 0.694], ["Br", "4c", 0.1685, 0.25, 0.6332], ["Br", "8d", 0.0191, 0.6192, 0.1482], ["Br", "8d", 0.182, 0.5197, 0.6641]], "relaxed_in": "r²SCAN+rVV10", "starting_structure": "a calculated one from the Materials Project"}, "values": {"filled_shells": {"Nd 5d": {"electrons_per_atom": 1.7, "centre_eV": null, "lower_mark_eV": null, "upper_mark_eV": -0.8}, "S 3p": {"electrons_per_atom": 4.7, "centre_eV": -1.29, "lower_mark_eV": -3.0, "upper_mark_eV": -0.3}, "Br 4p": {"electrons_per_atom": 5.4, "centre_eV": -2.09, "lower_mark_eV": -3.4, "upper_mark_eV": -0.8}}, "shares_within_0.3_eV_of_the_valence_band_top_percent": {"S 3p": 64, "Br 4p": 26, "Nd 5d": 7, "the rest": 2}, "shares_within_0.3_eV_of_the_conduction_band_bottom_percent": {"Nd 5d": 87, "Br 4p": 4, "S 3p": 1, "the rest": 8}, "shares_of_the_highest_filled_state_percent": {"S 3p": 57, "Br 4p": 35, "Nd 5d": 6, "the rest": 2}, "shares_of_the_lowest_empty_state_percent": {"Nd 5d": 91, "Br 4p": 1, "S 3p": 1, "the rest": 7}}, "ground_state": {"method": "r²SCAN+rVV10", "program": "our DFT code", "energy_above_hull_meV_per_atom": 0, "magnetic_order_without_4f_moments": "none"}, "notes_on_the_results": {"notes": ["Part of Nd 5d lies far down, among the s bands, which pull its lower mark down to −11.3 eV, and can pull its centre too, which comes out at −2.97 eV, so neither is given as a value."]}, "run_times": {"this_property": ["Our DFT code, r²SCAN+rVV10 single point with density of states (40 atoms, 48 k-points, 192-point k-mesh for the density of states): 2.7 min on 16 vCPUs (AMD EPYC)."]}}